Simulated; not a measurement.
{"formula": "ZrMn2Si2", "space_group": "I4/mmm", "property": "plasma frequency and Fermi velocity", "method": {"name": "r²SCAN", "program": "The DFT code and BoltzTraP2 26.3.1", "known_error": "In our tests on 28 metals, its plasma frequencies missed the measured ones by 13% in the median and were mostly too high, most of all in the magnets Fe and FeSn, at 1.7 and 2.6 times the measured."}, "notes": ["BoltzTraP2 interpolated the bands from 625 irreducible k-points. The sums over the Fermi surface are at 300 K, without spin–orbit coupling. The plasma frequency is Drude's, unscreened. All electrons are taken to have one mean free path λ, which isn't calculated. Correlations that make electrons heavier are left out.", "These are the figures of the magnetic order that is given, and can change much with that order.", "The remaining notes are on the crystal's structure and ground state.", "r²SCAN can give a metal moments that are too large, or that the real one lacks, and can choose the wrong order."], "values": {"plasma_frequency_eV": 4.18, "rms_fermi_velocity_1e5_m_per_s": 4.76, "resistivity_times_mean_free_path_1e-16_ohm_m2": 14.7, "lowest_plasma_frequency_eV": 3.77, "highest_plasma_frequency_eV": 4.88, "resistivity_times_mean_free_path_along_best_axis_1e-16_ohm_m2": 12.1, "resistivity_times_mean_free_path_along_worst_axis_1e-16_ohm_m2": 16.4, "spin_polarisation_of_current_percent": 42}, "structure": {"cell": {"a": 3.725, "c": 10.435}, "sites": [["Zr", "2a", 0, 0, 0], ["Mn", "4d", 0, 0.5, 0.25], ["Si", "4e", 0, 0, 0.3883]], "relaxed_in": "r²SCAN", "starting_structure": "a calculated one from the Open Quantum Materials Database"}, "ground_state": {"method": "r²SCAN", "program": "dft", "energy_above_hull_meV_per_atom": 0, "magnetic_order": "ferromagnetic"}, "notes_on_the_results": {"notes": ["The plasma frequency is 3.77 eV in the ab plane and 4.88 along c, with a root mean square of 4.18.", "The resistivity times λ is 16.4 × 10⁻¹⁶ Ω m² in the ab plane and 12.1 along c, with a harmonic mean of 14.7.", "The mean plasma frequency is 3.52 eV for the majority spin and 2.24 eV for the minority spin, which add in squares. In these sums the two spins have 0.18 and 0.24 states per eV and atom, with root-mean-square velocities of 6.15 and 3.38 × 10⁵ m/s. With one relaxation time, the current's spin polarisation is 42%, in favour of the majority spin."]}, "run_times": {"this_property": ["r²SCAN single point with band energies (5 atoms, 1,568 k-points, bands at 100 k-points, spin-polarised): 16 s on 4 vCPUs (AMD EPYC).", "r²SCAN single point with band energies, 4 runs (5 atoms, 1,568 k-points, spin-polarised): from 10 s (bands at 264 k-points) to 16 s (bands at 625 k-points) on 16 vCPUs (AMD EPYC), summing to 52 s.", "BoltzTraP2, band interpolation and Boltzmann transport, 3 runs (5 atoms): from 7 s (8 bands, 100 irreducible k-points) to 10 s (9 bands, 625 irreducible k-points) on 4 vCPUs (AMD EPYC), summing to 26 s.", "Together these used 17 vCPU-minutes."]}}